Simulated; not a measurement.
{"formula": "Cr3Ga4", "space_group": "C2/m", "property": "relaxed structure and formation energy", "method": {"name": "r²SCAN", "program": "dft", "known_error": "On magnetic metals in our tests, it missed measured formation enthalpies by 0.08 eV per atom and volumes by 2% on average. Its competing phases and elements may have used one too. Put on one zero, their energies agreed within 0.13 meV per atom in nine of ten, but about one magnetic run in fifty ended in another state."}, "notes": ["A learned potential took the relaxation's first steps, and DFT finished it. No distortion of lower symmetry was looked for, except any that an order of spins or orbitals brings, so the crystal may be unstable against one.", "The hull is built from a list of measured and predicted phases of these elements, in the same method. Most of those were relaxed by a learned potential and then loosely by DFT, which in a few left the potential's cell as it was.", "In our tests the cohesive energies of 22 transition metals missed by 0.4 eV per atom on average, and a compound carries its elements' errors in proportion.", "The states at the Fermi level are averaged over about 0.1 eV.", "A label such as Cr1 counts that element's sites, in the structure's order.", "Our list of phases has no other structure of this formula, so none was compared.", "r²SCAN puts the magnetic metals Cr, Fe and Co too low in energy beside many of their compounds, so one that has been made can seem unstable, most of all where that element is among its competing phases. In our tests, the formation energies of CoSb, Co₂P, Zr₂Co, HfCo₂, FeGe, FeSi and Cr₃Si lay about 0.1 to 0.2 eV per atom above measured ones, but those of Pt's alloys with Cr or Fe (CrPt₃, FePt, FePt₃ and Fe₃Pt) lay about as far below.", "r²SCAN can give a metal moments that are too large, or that the real one lacks, and can choose the wrong order.", "r²SCAN's large moments on Cr made several metals' volumes over 5% too large in our tests."], "caution": "Some of these results are doubtful; see the notes after them.", "values": {"formation_energy_eV_per_atom": -0.072, "energy_above_hull_meV_per_atom": 49, "cohesive_energy_eV_per_atom": 3.19, "band_gap_eV": 0.0, "states_at_fermi_level_per_eV_per_atom": 0.38, "unenhanced_sommerfeld_coefficient_mJ_per_K2_per_mol_of_atoms": 0.88, "density_g_per_cm3": 6.66, "volume_Å3_per_atom": 15.5, "magnetic_order": "antiferromagnetic", "kind_of_order_is_decided_in_this_method": true, "net_moment_μB_per_formula_unit": 0.0, "dimensions_of_bonding": 3, "is_polar": false, "nearest_neighbours_Å": {"Cr–Ga": 2.55}, "neighbours": {"Cr1": "8 Ga (2 at 2.58, 4 at 2.66 and 2 at 2.76 Å) and 4 Cr at 2.72 Å [icosahedron]", "Cr2": "8 Ga (5 at 2.62, 2 at 2.73 and 1 at 2.99 Å) and 3 Cr (2 at 2.66 and 1 at 2.78 Å)", "Cr3": "7 Ga at 2.55 to 2.69 Å and 3 Cr (1 at 2.78 and 2 at 2.82 Å)", "Cr4": "7 Ga at 2.59 to 2.72 Å and 4 Cr at 2.66 to 3.08 Å", "Ga1": "5 Cr at 2.62 to 2.99 Å and 5 Ga (2 at 2.82, 1 at 2.94 and 2 at 2.96 Å)", "Ga2": "6 Cr at 2.55 to 2.68 Å and 7 Ga (2 at 2.84 and 5 at 3.27 to 3.38 Å)", "Ga3": "6 Cr at 2.62 to 2.72 Å and 6 Ga at 2.80 to 3.29 Å", "Ga4": "5 Cr at 2.59 to 2.73 Å and 7 Ga at 2.62 to 3.27 Å"}, "lowest_mixture_of_other_formulas": [{"formula": "CrGa", "space_group": "P4/mmm", "share_of_atoms": 0.762, "formation_energy_eV_per_atom": -0.126, "structure_is_by_analogy": true}, {"formula": "CrGa4", "space_group": "Im-3m", "share_of_atoms": 0.238, "formation_energy_eV_per_atom": -0.105, "structure_is_from": "the Materials Project"}], "energy_above_that_mixture_meV_per_atom": 49}, "measured": ["Measured at an unlisted temperature: a = 10.135 Å, b = 7.845 Å, c = 7.986 Å and β = 106.00° (Philippe et al., Acta Crystallographica B 31, 477, 1975; COD 2106580). The relaxed volume is 6.7% larger. In the measured cell, the relaxed fractional coordinates put every atom within 0.29 Å of its measured place. One Cr atom's 4 nearest Cr in the measured crystal lie at a mean of 2.58 Å, and in the relaxed one the same atoms lie at a mean of 2.72 Å. Either the calculation or the measurement may be at fault, since published coordinates are often much less sure than the cell.", "Measured: density 7.01 g/cm³ (Fe3Ga4 type, monoclinic, direct density measurement).", "Measured: volume 14.53 Å³/atom (diffraction)."], "structure": {"cell": {"a": 10.493, "b": 7.911, "c": 8.192, "beta": 106.8}, "sites": [["Cr", "2a", 0, 0, 0], ["Cr", "4i", 0.2344, 0, 0.6443], ["Cr", "4i", 0.5073, 0, 0.6925], ["Cr", "8j", 0.1373, 0.2014, 0.8401], ["Ga", "4i", 0.0494, 0, 0.3497], ["Ga", "4i", 0.2572, 0, 0.1025], ["Ga", "8j", 0.1077, 0.2853, 0.1488], ["Ga", "8j", 0.1408, 0.2989, 0.5335]], "relaxed_in": "r²SCAN", "before_relaxation": {"source": "a measured one from the Crystallography Open Database", "space_group": "C2/m", "cell": {"a": 10.135, "b": 7.845, "c": 7.986, "beta": 106}, "sites": [["Cr", "2a", 0, 0, 0], ["Cr", "4i", 0.2295, 0, 0.6531], ["Cr", "4i", 0.4982, 0, 0.6754], ["Cr", "8j", 0.1408, 0.1924, 0.8507], ["Ga", "4i", 0.0475, 0, 0.3529], ["Ga", "4i", 0.2803, 0, 0.0895], ["Ga", "8j", 0.1042, 0.2903, 0.1526], ["Ga", "8j", 0.1513, 0.3083, 0.5553]]}}, "notes_on_the_results": {"notes": ["Its volume ends 7% larger than in the measured structure from which it began, which is beyond the usual error.", "The formation energy is relative to antiferromagnetic bcc Cr and α-Ga."]}, "run_times": {"relaxation_and_ground_state": ["The learned potential PET-OMat, first guess at the structure, which DFT may not use (21 atoms): 9 s on 4 vCPUs (Intel Xeon).", "r²SCAN single point, with its SCF unconverged (21 atoms, 30 k-points, spin-polarised): 3.5 min on 4 vCPUs (AMD EPYC).", "r²SCAN single point (21 atoms, 30 k-points, spin-polarised): 3.0 min on 16 vCPUs (AMD EPYC).", "r²SCAN relaxation, 6 runs (spin-polarised): from 60 s (21 atoms, 144 k-points, 8 steps) to 3.5 min (21 atoms, 147 k-points, 9 steps) on 16 vCPUs (AMD EPYC), summing to 12 min.", "r²SCAN single point, 79 runs: from 12 s (21 atoms, 144 k-points, light settings) to 72 s (21 atoms, 144 k-points, spin-polarised, light settings) on 16 vCPUs (AMD EPYC), summing to 49 min.", "r²SCAN relaxation (21 atoms, 147 k-points, spin-polarised, 9 steps): 5.3 min on 16 vCPUs (AMD EPYC).", "r²SCAN single point with band energies (42 atoms, 162 k-points, bands at 112 k-points, spin-polarised): 3.7 min on 16 vCPUs (AMD EPYC).", "Together these used 20 vCPU-hours."]}}